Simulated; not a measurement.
{"material": "Pm-3m YAg(111) on P6₃/mmc La(0001)", "family": "joints between two conductors", "design": {"substrate": "La", "film": "YAg", "fit": 1}, "method": "One abrupt interface between two stoichiometric slabs in vacuum, at 0 K, with the film strained to the substrate. Indices are on the axes of each space group's standard setting. Each crystal was relaxed beforehand in r²SCAN+rVV10 in VASP. The learned potential PET-MAD ranked its faces and endings, and with D3 chose the arrangement, and but for magnetic metals and some other magnets set the film's thinning and inner displacements and each slab's far face, which DFT holds as they are. r²SCAN+rVV10 in our DFT code (PAW, 480 eV, dipole correction) relaxed up to 6 Å on each side of the interface, and the same atoms of each slab alone, for up to three pairs of endings. The values are those of the pair with the highest work of separation less the cost of its two cuts, which is the potential's less what the bare slabs gain in DFT.", "check_against_measurements": {"summary": "The works were compared with published values for 30 pairs. The 6 pairs of solid elements, whose values rest on estimated surface energies, were 0.27 J/m² off (root mean square), but the 24 of a metal on a carbide, nitride or boride, mostly measured as liquid drops and then raised by 28% (the median by which the solid metals' calculated surface energies exceed their liquids' measured surface tensions), were 1.3 J/m² too high on average, and their differences hardly beat predicting none (1.15 against 1.26 J/m²). The work functions of 41 faces, nearly all of elements, were 0.31 eV off, and 0.11 eV too low on average. Works between other compounds, and the distance, are unchecked. About a fifth of the library was added after this comparison: most of its magnets, ordered alloys and semimetals, every crystal of over 24 atoms, and those with Pr, Nd or a noble gas.", "properties": {"work of separation": {"bar": "missed, with an error in a change of 1.18 J/m², against a bar of 0.45 and 1.44 for predicting no change", "least_change_taken_as_resolved": "1.45 J/m²"}, "contact potential": {"bar": "missed, with an error in a change of 0.41 eV, against a bar of 0.30 and 0.82 for predicting no change", "least_change_taken_as_resolved": "0.45 eV"}}}, "warnings": ["Nothing tests how far the two crystals would react in time, or whether this interface could be grown. Other faces, endings or oxygen contents can give very different values."], "substrate": {"formula": "La", "space_group": "P6_3/mmc", "lattice_lengths_A": [3.75, 3.75, 11.956], "face": "(0001)", "cells_in_the_ending": 1, "outer_planes_before_relaxing": "La, La at 3.0 Å", "bare_work_function_eV": 3.34}, "film": {"formula": "YAg", "space_group": "Pm-3m", "lattice_lengths_A": [3.61, 3.61, 3.61], "face": "(111)", "cells_in_the_ending": 1, "outer_planes_before_relaxing": "Ag, Y at 1.0 Å, Ag at 2.1 Å", "on_the_relaxed_bare_face": "each element's outermost atom lies at a depth of 0.0 Å for Ag and 0.6 Å for Y", "note": "The lattice lengths are the unstrained crystal's, and the bare levels the strained film's.", "bare_work_function_eV": 3.4}, "fit": "7 cells of YAg(111) on 13 of La(0001), with [12-3] along [7-5-20], in 158.3 Å² and 136 atoms; the film is strained by +0.1% and +0.1% in the plane and +0.0% along its normal", "values": {"work_of_separation_J_per_m2": 1.89, "shortest_distance_across_A": 3.0, "contact_potential_eV": 0.05}, "standard_errors": {}, "definitions": {"work_of_separation_J_per_m2": "The energy to part the interface into two relaxed slabs, with the film still strained.", "shortest_distance_across_A": "The shortest distance between an atom of the substrate and one of the film.", "contact_potential_eV": "The film's work function less the substrate's, on the bare faces that join."}, "search": ["the learned potential PET-MAD, with D3's dispersion, relaxed 32 placings of 2 pairs of endings, and has a work of separation of 1.97 J/m² for this one", "La ends, before relaxing and in one cell of its face, in La, La at 3.0 Å", "YAg ends, before relaxing and in one cell of its face, in Ag, Y at 1.0 Å, Ag at 2.1 Å"], "other_endings": ["in the same DFT with YAg ending in Y, Ag at 1.0 Å, Y at 2.1 Å, which ranks 0.27 J/m² behind: contact potential −0.69 eV and work of separation 1.62 J/m², with a bare work function of 2.65 eV for YAg and Ag–La nearest across (its joined cell's furthest atom, of La, moved 1.25 Å; less sure, for a rearranged joined cell and a slab that may have changed form)"], "bonding": "shortest distance across 3.00 Å (Ag–La, the film's atom first); contacts within 1.17 times their covalent radii and 0.7 Å of both atoms' shortest: Ag–La 20.8 per nm² at 3.00–3.85 Å, Y–La 7.6 per nm² at 3.46–3.80 Å", "structure": {"cell_A": [[-3.75, 12.991, 0.0], [-9.376, -9.743, 0.0], [0.0, 0.0, 35.84]], "symbols": "La La La La La La La La La La La La La La La La La La La La La La La La La La La La La La La La La La La La La La La La La La La La La La La La La La La La Y Ag Y Ag Y Ag Y Ag Y Ag Y Ag Y Ag Y Ag Y Ag Y Ag Y Ag Y Ag Y Ag Y Ag Y Ag Y Ag Y Ag Y Ag Y Ag Y Ag Y Ag Y Ag Y Ag Y Ag Y Ag Y Ag Y Ag Y Ag Y Ag Y Ag Y Ag Y Ag Y Ag Y Ag Y Ag Y Ag Y Ag Y Ag Y Ag Y Ag Y Ag Y Ag", "substrate_atoms": 52, "positions_from_the_learned_potential_A": [[-7.5, -4.34, 6.92], [-7.49, -6.51, 9.69], [-5.5, -5.53, 12.68], [-6.5, -6.48, 16.12], [-9.37, -1.09, 6.92], [-9.36, -3.26, 9.69], [-7.82, -2.45, 12.72], [-8.98, -3.02, 16.27], [-11.25, 2.16, 6.92], [-11.24, -0.01, 9.69], [-9.52, 0.97, 12.37], [-11.62, 1.18, 16.18], [-5.62, -1.09, 6.92], [-5.61, -3.26, 9.69], [-3.63, -2.17, 12.77], [-5.52, -3.06, 15.41], [-7.5, 2.16, 6.92], [-7.49, -0.01, 9.69], [-5.73, 0.82, 12.78], [-8.2, -0.04, 15.06], [-9.37, 5.41, 6.92], [-9.36, 3.24, 9.69], [-7.28, 4.14, 12.55], [-9.65, 3.62, 14.89], [-3.75, 2.16, 6.92], [-3.74, -0.01, 9.69], [-2.08, 1.42, 12.63], [-3.93, 0.13, 15.35], [-5.62, 5.41, 6.92], [-5.61, 3.24, 9.69], [-4.04, 4.33, 13.34], [-6.47, 2.5, 16.16], [-7.5, 8.65, 6.92], [-7.49, 6.48, 9.69], [-5.26, 7.52, 12.62], [-7.04, 6.24, 15.02], [-9.37, -7.58, 6.92], [-13.11, 3.24, 9.69], [-11.41, 4.59, 12.38], [-9.45, -8.98, 15.08], [-1.87, 5.41, 6.92], [-1.86, 3.24, 9.69], [-9.26, -5.49, 13.3], [-1.96, 3.11, 16.17], [-3.75, 8.65, 6.92], [-3.74, 6.48, 9.69], [-11.17, -2.07, 13.46], [-4.1, 6.82, 16.25], [-1.87, -1.09, 6.92], [-5.61, 9.73, 9.69], [-3.64, 10.96, 12.78], [-5.58, 9.95, 15.37], [-3.79, -2.07, 28.92], [-4.86, 9.69, 27.9], [-7.27, 7.98, 26.94], [-3.79, -2.07, 25.95], [-4.85, 9.69, 24.86], [-7.26, 7.98, 23.81], [-3.78, -2.07, 22.77], [-4.85, 9.68, 21.79], [-7.3, 8.08, 20.66], [-3.79, -2.05, 18.55], [-4.77, 9.66, 18.68], [-7.29, 8.14, 17.61], [-9.68, 6.29, 28.92], [-7.0, 5.05, 27.9], [-9.41, 3.34, 26.94], [-9.68, 6.28, 25.95], [-6.99, 5.05, 24.86], [-9.41, 3.34, 23.81], [-9.67, 6.28, 22.77], [-7.0, 5.11, 21.69], [-9.39, 3.34, 20.76], [-9.78, 6.24, 19.62], [-7.12, 5.22, 18.53], [-9.33, 3.26, 17.84], [-4.59, 6.75, 28.92], [-1.91, 5.51, 27.9], [-4.32, 3.81, 26.94], [-4.59, 6.75, 25.95], [-1.91, 5.51, 24.86], [-4.32, 3.81, 23.81], [-4.58, 6.75, 22.77], [-1.91, 5.52, 21.83], [-4.35, 3.83, 20.74], [-4.66, 6.73, 19.64], [-1.92, 5.52, 18.8], [-4.42, 4.03, 17.79], [-11.83, 1.65, 28.92], [-9.15, 0.41, 27.9], [-11.55, -1.3, 26.94], [-11.82, 1.64, 25.95], [-9.14, 0.41, 24.86], [-11.55, -1.3, 23.81], [-11.82, 1.64, 22.77], [-9.1, 0.38, 21.72], [-11.53, -1.28, 20.74], [-11.71, 1.59, 19.61], [-8.97, 0.38, 18.59], [-11.3, -1.37, 17.77], [-6.74, 2.11, 28.92], [-4.06, 0.87, 27.9], [-6.46, -0.83, 26.94], [-6.73, 2.11, 25.95], [-4.05, 0.87, 24.86], [-6.46, -0.83, 23.81], [-6.73, 2.11, 22.77], [-4.04, 0.88, 21.78], [-6.35, -0.85, 20.66], [-6.73, 2.23, 19.56], [-4.03, 0.99, 18.67], [-6.34, -0.82, 17.62], [-1.65, 2.57, 28.92], [-8.34, -8.41, 27.9], [-1.38, -0.37, 26.94], [-1.64, 2.57, 25.95], [-8.33, -8.41, 24.86], [-1.37, -0.37, 23.81], [-1.64, 2.57, 22.77], [-8.37, -8.45, 21.69], [-1.42, -0.43, 20.66], [-1.56, 2.52, 19.6], [-8.35, -8.59, 18.53], [-1.48, -0.45, 17.64], [-8.88, -2.53, 28.92], [-6.2, -3.77, 27.9], [-8.61, -5.47, 26.94], [-8.88, -2.53, 25.95], [-6.19, -3.77, 24.86], [-8.6, -5.47, 23.81], [-8.87, -2.53, 22.77], [-6.21, -3.76, 21.78], [-8.61, -5.51, 20.77], [-8.86, -2.49, 19.69], [-6.27, -3.82, 18.69], [-8.83, -5.69, 17.85]], "relaxed_positions_A": [[-7.5, -4.34, 6.92], [-7.49, -6.51, 9.69], [-5.59, -5.49, 12.73], [-6.54, -6.57, 16.29], [-9.37, -1.09, 6.92], [-9.36, -3.26, 9.69], [-7.59, -2.29, 12.69], [-9.07, -3.16, 16.3], [-11.25, 2.16, 6.92], [-11.24, -0.01, 9.69], [-9.52, 0.97, 12.51], [-11.57, 1.03, 16.27], [-5.62, -1.09, 6.92], [-5.61, -3.26, 9.69], [-3.75, -2.16, 12.7], [-5.52, -3.25, 15.49], [-7.5, 2.16, 6.92], [-7.49, -0.01, 9.69], [-5.73, 1.1, 12.72], [-8.09, -0.14, 15.22], [-9.37, 5.41, 6.92], [-9.36, 3.24, 9.69], [-7.34, 4.29, 12.5], [-9.4, 3.43, 14.96], [-3.75, 2.16, 6.92], [-3.74, -0.01, 9.69], [-2.0, 1.25, 12.68], [-3.93, 0.01, 15.47], [-5.62, 5.41, 6.92], [-5.61, 3.24, 9.69], [-3.86, 4.35, 13.19], [-6.31, 2.52, 16.28], [-7.5, 8.65, 6.92], [-7.49, 6.48, 9.69], [-5.42, 7.61, 12.69], [-7.05, 6.23, 15.22], [-9.37, -7.58, 6.92], [-13.11, 3.24, 9.69], [-11.36, 4.51, 12.49], [-9.33, -9.11, 15.21], [-1.87, 5.41, 6.92], [-1.86, 3.24, 9.69], [-9.31, -5.48, 13.13], [-2.04, 3.02, 16.31], [-3.75, 8.65, 6.92], [-3.74, 6.48, 9.69], [-11.21, -2.04, 13.15], [-3.97, 6.86, 16.31], [-1.87, -1.09, 6.92], [-5.61, 9.73, 9.69], [-3.71, 10.93, 12.72], [-5.59, 10.0, 15.49], [-3.78, -2.08, 29.08], [-4.85, 9.67, 28.05], [-7.26, 7.96, 27.1], [-3.77, -2.09, 26.11], [-4.84, 9.67, 25.02], [-7.25, 7.96, 23.97], [-3.77, -2.09, 22.92], [-4.82, 9.65, 21.96], [-7.29, 8.1, 20.82], [-3.77, -2.08, 18.69], [-4.73, 9.65, 18.82], [-7.24, 8.13, 17.75], [-9.67, 6.27, 29.08], [-6.99, 5.03, 28.05], [-9.4, 3.32, 27.1], [-9.67, 6.26, 26.11], [-6.98, 5.03, 25.02], [-9.39, 3.33, 23.97], [-9.66, 6.26, 22.92], [-6.98, 5.12, 21.84], [-9.39, 3.32, 20.93], [-9.82, 6.19, 19.77], [-7.15, 5.22, 18.7], [-9.38, 3.27, 17.96], [-4.58, 6.73, 29.08], [-1.9, 5.49, 28.05], [-4.31, 3.79, 27.1], [-4.58, 6.73, 26.11], [-1.89, 5.49, 25.02], [-4.3, 3.79, 23.97], [-4.57, 6.73, 22.92], [-1.9, 5.49, 22.0], [-4.34, 3.8, 20.92], [-4.67, 6.7, 19.79], [-1.91, 5.48, 18.96], [-4.44, 4.16, 17.98], [-11.81, 1.63, 29.08], [-9.13, 0.39, 28.05], [-11.54, -1.32, 27.1], [-11.81, 1.62, 26.11], [-9.12, 0.39, 25.02], [-11.54, -1.31, 23.97], [-11.8, 1.62, 22.92], [-9.06, 0.34, 21.87], [-11.52, -1.31, 20.93], [-11.64, 1.54, 19.75], [-8.89, 0.39, 18.74], [-11.17, -1.41, 18.0], [-6.72, 2.09, 29.08], [-4.04, 0.85, 28.05], [-6.45, -0.85, 27.1], [-6.72, 2.09, 26.11], [-4.04, 0.85, 25.02], [-6.45, -0.85, 23.97], [-6.71, 2.09, 22.92], [-4.02, 0.88, 21.96], [-6.3, -0.88, 20.81], [-6.71, 2.26, 19.74], [-4.04, 0.96, 18.8], [-6.31, -0.92, 17.74], [-1.63, 2.56, 29.08], [-8.33, -8.43, 28.05], [-1.36, -0.39, 27.1], [-1.63, 2.55, 26.11], [-8.32, -8.43, 25.02], [-1.36, -0.39, 23.97], [-1.62, 2.55, 22.92], [-8.39, -8.47, 21.85], [-1.45, -0.48, 20.82], [-1.54, 2.47, 19.79], [-8.39, -8.65, 18.71], [-1.49, -0.45, 17.75], [-8.87, -2.55, 29.08], [-6.19, -3.79, 28.05], [-8.59, -5.49, 27.1], [-8.86, -2.55, 26.11], [-6.18, -3.79, 25.02], [-8.59, -5.49, 23.97], [-8.86, -2.55, 22.92], [-6.21, -3.79, 21.96], [-8.59, -5.52, 20.94], [-8.84, -2.48, 19.81], [-6.26, -3.85, 18.82], [-8.86, -5.77, 18.02]], "largest_force_eV_per_A": 0.038}, "run_times": ["structure search with the learned potential PET-MAD and D3 (136 atoms): 178 s on 16 vCPUs (AMD EPYC).", "r²SCAN+rVV10 relaxation of a slab in our DFT code (136 atoms): 4,213 s on 16 vCPUs (AMD EPYC).", "r²SCAN+rVV10 relaxation of a slab in our DFT code, 2 runs (52 to 136 atoms): 243 to 3,102 s each on 16 vCPUs (AMD EPYC).", "r²SCAN+rVV10 single point of a slab in our DFT code (136 atoms): 1,893 s on 60 vCPUs (Intel Xeon).", "r²SCAN+rVV10 single point of a slab in our DFT code (52 atoms): 316 s on 16 vCPUs (AMD EPYC).", "r²SCAN+rVV10 relaxation of a slab in our DFT code, 3 runs (84 to 136 atoms): 75 to 2,158 s each on 16 vCPUs (AMD EPYC).", "r²SCAN+rVV10 single point of a slab in our DFT code, 2 runs (84 atoms): 67 to 254 s each on 16 vCPUs (AMD EPYC).", "r²SCAN+rVV10 single point of a slab in our DFT code (136 atoms): 429 s on 60 vCPUs (Intel Xeon)."]}